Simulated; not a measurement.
{"title": "Dissociative adsorption, on bare monoclinic HfO₂(-111): SiH₂(NEt₂)₂ dissociates at its bond to NEt₂", "sort": "dissociative adsorption", "process": "Steps of this sort occur in chemical vapour and atomic layer deposition. These molecules and this surface are one of many combinations that were calculated for comparison, and need not be a working process.", "equation": "SiH₂(NEt₂)₂ → SiH₂(NEt₂)* + NEt₂*", "notation": "A star marks what is bound to the surface. NEt₂ is diethylamido.", "surface": "bare monoclinic HfO₂(-111)", "molecules": ["SiH₂(NEt₂)₂, bis(diethylamino)silane (BDEAS)"], "series": [{"series": "on several surfaces: SiH₂(NEt₂)₂ dissociates at its bond to NEt₂", "what_changes": "the surface", "here": "bare monoclinic HfO₂(-111)"}, {"series": "on bare monoclinic HfO₂(-111): SiH₂L₂ dissociates at its bond to L", "what_changes": "the ligand L", "here": "NEt₂"}], "method": {"slab": "The slab was cut from the bulk crystal, with 3 trilayers, of which the lowest is held. Its back is bare and relaxed. The cell has r²SCAN+rVV10's own lattice constants. For this record DFT relaxed all but the 36 held atoms of the slab's 108 (Hf₃₆O₇₂), in a periodic cell of 11.87 by 12.09 Å at 114° (1.31 nm²) that is 27.5 Å high.", "dft": "Plane-wave PAW DFT in our DFT code, with a cutoff of 540 eV (around which the plane waves fade out), the Γ point alone, Gaussian smearing of 0.01 eV and a dipole correction. Each gas is one molecule in a box, at the same cutoff. Structures were converged on r²SCAN+rVV10's own forces, to 0.03 eV/Å unless a doubt says otherwise, by our optimiser, in which a learned potential only chooses the next point. Each energy is then a single point with a search for lower electronic states, magnetic ones included. The values in HSE06-D3(BJ), rev-vdW-DF2, RPBE and ωB97M-V are such single points on r²SCAN+rVV10's structures, and not those methods' own minima or saddles. RPBE has no dispersion term, so can put a state that dispersion binds, as it does a large adsorbed molecule, far too high.", "search": "Paths were searched with the potential PET-MAD (PET-MAD-S 1.6, learned from r²SCAN without spin), with D3(BJ) added. From 16 choices of reacting atoms it relaxed 224 poses with the bonds half made, tried to climb from 32 of them to saddles, and drove the bonds from 20 other starts, and found 32 paths, repeats included. The choices were of these sorts: with the molecule's Si brought to an O atom bonded to two Hf, and its N to a Hf atom bonded to six O, across the bond between those; with the molecule's Si brought to an O atom bonded to two Hf, and its N to a Hf atom bonded to six O; with the molecule's Si brought to an O atom bonded to three Hf, and its N to a Hf atom bonded to six O, across the bond between those; with the molecule's Si brought to an O atom bonded to three Hf, and its N to a Hf atom bonded to six O; with the molecule's Si brought to an O atom bonded to four Hf, and its N to a Hf atom bonded to six O; with the molecule's Si brought to an O atom bonded to four Hf, and its N to a Hf atom bonded to six O, across the bond between those. A second learned potential made 192 further searches for saddles and relaxed 200 poses of the adsorbed gas. The path that is given began as the second potential's proposal. 9 of the lowest paths were then tried in DFT. The record gives one that runs downhill from the gas if there is one, and otherwise the lowest, preferring those without side reactions. Each saddle has a negative curvature in DFT, and was followed down on both sides. A lower path, or another reaction altogether, may exist. Any barrier between the gas and the path's start wasn't searched for in DFT.", "zero_point_terms": "They are harmonic, from the vibrations of 19 atoms at and around the reacting bonds, with all the others held. Each is for r²SCAN+rVV10's own states, and needn't suit a method whose value is between others. None is given for a value whose free molecule isn't wholly among those atoms.", "warnings": "The optimiser's points go through the program's interface for dynamics, which can warn of a trajectory's energy whenever the search jumps to an unrelated structure. A real change of electronic state at a given structure shows against its single point, and is then listed as a doubt."}, "known_errors": ["This sort of step missed our check against measurements. Against 2 measured activation energies of water's and methanol's sticking on Si(001), with zero-point terms added, r²SCAN+rVV10 was off by 0.45 eV on average (123% of their mean size), and too low in each. On the same structures the error was 0.27 eV (74%) in HSE06-D3(BJ), 0.33 eV (92%) in rev-vdW-DF2, 0.15 eV (40%) in RPBE. An apparent activation energy of sticking is only a rough measure of the saddle's energy from the gas. No precursor was checked.", "In 97 random steps of this kind, searched with one potential, a second search with twice the tries found a path more than 0.1 eV lower, or one with no barrier, in 16, where barriers averaged 0.9 eV. Three slower ones hadn't ended, and neither search can find a mechanism that wasn't among its routes.", "On our structures, mostly of non-metals, VASP's single points repeated 133 of r²SCAN+rVV10's barriers to 0.008 eV on average (1% of their mean size), and 159 reaction energies to 0.012 eV (1%). A finer k-mesh moved such values by under 0.01 eV on average (under 1%), and by 0.17 eV at most.", "Energies are electronic ones, extrapolated to no smearing, with no zero-point, thermal or entropy terms and no spin–orbit coupling. They hold for this slab and coverage, and the slab's size wasn't varied for this case."], "reacting_bonds": {"site_and_mechanism": "with the molecule's Si brought to an O atom bonded to two Hf, and its N to a Hf atom bonded to six O, across the bond between those", "bonds_to_form": ["Si109–O107", "N114–Hf97"], "bonds_to_break": ["Si109–N114"], "bonds_free_to_break_or_stay": ["O107–Hf97"]}, "outcome": "One saddle was found on the path.", "values": [{"quantity": "barrier", "definition": "The energy of the saddle less that of the path's start.", "eV": {"r²SCAN+rVV10": 0.16, "HSE06-D3(BJ)": 0.13, "rev-vdW-DF2": 0.1, "RPBE": -0.13, "ωB97M-V": 0.16}, "agreement": "The slab's 4 methods with dispersion span 0.06 eV, or 38% of r²SCAN+rVV10's value. RPBE, without dispersion, has the opposite sign to r²SCAN+rVV10.", "zero_point_term_to_add_eV": {"r²SCAN+rVV10": -0.03}}, {"quantity": "saddle's energy from the gas", "definition": "The energy of the saddle less that of the reactants apart. It's negative where the saddle lies below the gas's level.", "eV": {"r²SCAN+rVV10": -1.8, "HSE06-D3(BJ)": -2.0, "rev-vdW-DF2": -1.31, "RPBE": 0.97, "ωB97M-V": -1.96}, "agreement": "The slab's 4 methods with dispersion agree on the sign, and span 0.69 eV, or 38% of r²SCAN+rVV10's value. RPBE, without dispersion, has the opposite sign to r²SCAN+rVV10."}, {"quantity": "reverse barrier", "definition": "The energy of the saddle less that of the path's end.", "eV": {"r²SCAN+rVV10": 0.03, "HSE06-D3(BJ)": 0.03, "rev-vdW-DF2": 0.04, "RPBE": 0.08, "ωB97M-V": 0.02}, "agreement": "The slab's 4 methods with dispersion span 0.02 eV.", "zero_point_term_to_add_eV": {"r²SCAN+rVV10": -0.01}}, {"quantity": "largest rise", "definition": "Each method's own largest rise from one state to a later one, between the reactants and the products, among the states that it calculated. In r²SCAN+rVV10 it's from the path's start to the saddle.", "eV": {"r²SCAN+rVV10": 0.16, "HSE06-D3(BJ)": 0.13, "rev-vdW-DF2": 0.1, "RPBE": 1.11, "ωB97M-V": 0.16}, "agreement": "The slab's 4 methods with dispersion span 0.06 eV, or 38% of r²SCAN+rVV10's value.", "zero_point_term_to_add_eV": {"r²SCAN+rVV10": -0.03}}, {"quantity": "adsorption energy", "definition": "The energy of the path's start less that of the reactants apart. It's negative where the gas binds. In that state O107–Si109 formed already, though none of the step's bonds has parted. Only places near the reacting sites were searched.", "eV": {"r²SCAN+rVV10": -1.96, "HSE06-D3(BJ)": -2.13, "rev-vdW-DF2": -1.4, "RPBE": 1.11, "ωB97M-V": -2.12}, "agreement": "The slab's 4 methods with dispersion agree on the sign, and span 0.73 eV, or 37% of r²SCAN+rVV10's value. RPBE, without dispersion, has the opposite sign to r²SCAN+rVV10."}, {"quantity": "reaction energy", "definition": "The energy of the path's end less that of the reactants apart. It's negative where the step releases energy. The product is the minimum in which this path ends, and may not be the lowest.", "eV": {"r²SCAN+rVV10": -1.83, "HSE06-D3(BJ)": -2.02, "rev-vdW-DF2": -1.35, "RPBE": 0.89, "ωB97M-V": -1.98}, "agreement": "The slab's 4 methods with dispersion agree on the sign, and span 0.67 eV, or 37% of r²SCAN+rVV10's value. RPBE, without dispersion, has the opposite sign to r²SCAN+rVV10."}, {"quantity": "reaction energy to the lowest product found", "definition": "The same equation's energy, to the lowest product of a separate search over sites and conformers, which a learned potential proposed and DFT relaxed. No path to that product was calculated. This case's series take this value. Its route or site, before it relaxed: with the molecule's Si brought to an O atom bonded to two Hf, and its N to a Hf atom bonded to six O. In it Hf92 is bonded to N114, O104, O85, O95, O102, O80 and O71; O107 is bonded to Si109, Hf83 and Hf97; Si109 is bonded to H110, H111, O107 and N129; N114 is bonded to C115, C113 and Hf92.", "eV": {"r²SCAN+rVV10": -2.41, "HSE06-D3(BJ)": -2.6, "rev-vdW-DF2": -1.97, "RPBE": 0.17, "ωB97M-V": -2.6}, "agreement": "The slab's 4 methods with dispersion agree on the sign, and span 0.63 eV, or 26% of r²SCAN+rVV10's value. RPBE, without dispersion, has the opposite sign to r²SCAN+rVV10."}], "notes": ["No rate is given, since the barrier or the vibrations that were calculated don't support one."], "states": {"about": "All of these are r²SCAN+rVV10's, unless a key names another method. An atom's number is its place in the cell, and a bonded neighbour is any atom within about 1.3 times the sum of the covalent radii, which at a saddle can be a mere contact. Energies count from the surface before the step, with any arriving gas far away. An imaginary wavenumber is from DFT's curvature along a direction that the optimiser's model gave, so its size is a lower limit. A slab's gap and edges are those of the whole thin slab at its k-points, surface states and underside included, so they aren't the material's own. Where a molecule has no bound empty level, its LUMO is a state of its box. The dipole is the whole cell's, and is positive where its positive end is on top.", "in_order": [{"state": "the surface before the step", "is": "a minimum", "lengths_Å": {"O107–Hf97": 1.97}, "bonded_neighbours_Å": {"Hf97": "O107 1.97, O73 1.99, O94 2.11, O76 2.24, O100 2.26, O103 2.26", "O107": "Hf83 1.97, Hf97 1.97"}, "bader_charges_e": {"Hf97": 2.69, "O107": -1.25}, "gap_eV": {"r²SCAN+rVV10": 4.56, "HSE06-D3(BJ)": 5.67}, "band_edges_from_the_vacuum_eV": {"r²SCAN+rVV10": {"highest_filled": -6.86, "lowest_empty": -2.3}, "HSE06-D3(BJ)": {"highest_filled": -7.54, "lowest_empty": -1.87}}, "dipole_e_Å": 0.0}, {"state": "the arriving gas", "is": "a molecule of SiC₈H₂₂N₂", "lengths_Å": {"Si109–N114": 1.71}, "bonded_neighbours_Å": {"Si109": "H110 1.49, H111 1.49, N114 1.71, N129 1.71", "N114": "C115 1.45, C113 1.46, Si109 1.71"}, "bader_charges_e": {"Si109": 3.02, "N114": -1.55}, "homo_lumo_gap_eV": {"r²SCAN+rVV10": 4.79, "HSE06-D3(BJ)": 5.15}}, {"state": "the path's start", "is": "a minimum", "energy_eV": -1.96, "lengths_Å": {"Si109–O107": 1.68, "N114–Hf97": 2.3, "Si109–N114": 2.04, "O107–Hf97": 2.21}, "bonded_neighbours_Å": {"Hf97": "O73 2.09, O94 2.12, O76 2.18, O103 2.19, O107 2.21, O100 2.23, N114 2.30", "O107": "Si109 1.68, Hf83 2.06, Hf97 2.21", "Si109": "H111 1.49, H110 1.52, O107 1.68, N129 1.88, N114 2.04", "N114": "C113 1.47, C115 1.49, Si109 2.04, Hf97 2.30"}, "bader_charges_e": {"Hf97": 2.71, "O107": -1.51, "Si109": 3.03, "N114": -1.34, "sum over the atoms from the gas": 0.15}, "gap_eV": {"r²SCAN+rVV10": 3.13, "HSE06-D3(BJ)": 4.12}, "dipole_e_Å": 0.34}, {"state": "the saddle", "is": "a saddle", "energy_eV": -1.8, "lengths_Å": {"Si109–O107": 1.65, "N114–Hf97": 2.14, "Si109–N114": 2.71, "O107–Hf97": 2.25}, "angles_deg": {"N114–Si109–O107": 75, "Hf97–O107–Si109": 115, "Si109–N114–Hf97": 85, "O107–Hf97–N114": 79}, "imaginary_wavenumber_per_cm": 50, "bonded_neighbours_Å": {"Hf97": "O94 2.14, O73 2.19, O103 2.19, O76 2.19, O100 2.24, O107 2.25, N114 2.14", "O107": "Si109 1.65, Hf83 2.10, Hf97 2.25", "Si109": "H111 1.48, H110 1.49, O107 1.65, N129 1.77", "N114": "C113 1.45, C115 1.48, Hf97 2.14"}, "bader_charges_e": {"Hf97": 2.71, "O107": -1.54, "Si109": 3.03, "N114": -1.24, "sum over the atoms from the gas": 0.21}, "gap_eV": {"r²SCAN+rVV10": 2.78, "HSE06-D3(BJ)": 3.76}, "dipole_e_Å": 0.35}, {"state": "the path's end", "is": "a minimum", "energy_eV": -1.83, "lengths_Å": {"Si109–O107": 1.64, "N114–Hf97": 2.11, "Si109–N114": 3.09, "O107–Hf97": 2.27}, "bonded_neighbours_Å": {"Hf97": "N114 2.11, O94 2.16, O103 2.19, O76 2.19, O73 2.21, O100 2.23, O107 2.27", "O107": "Si109 1.64, Hf83 2.13, Hf97 2.27", "Si109": "H111 1.48, H110 1.50, O107 1.64, N129 1.75", "N114": "C113 1.45, C115 1.48, Hf97 2.11"}, "bader_charges_e": {"Hf97": 2.7, "O107": -1.55, "Si109": 3.04, "N114": -1.23, "sum over the atoms from the gas": 0.24}, "gap_eV": {"r²SCAN+rVV10": 2.87, "HSE06-D3(BJ)": 3.83}, "dipole_e_Å": 0.42}]}, "structures": {"about": "Positions in Å of the reacting groups and the atoms that hold them, with the vacuum along +z. The slab is periodic in its plane, so two bonded atoms may be printed a cell apart. The minima and saddles are r²SCAN+rVV10's.", "the path's start": "O73 0.44 10.07 12.36; O76 -2.35 10.96 12.65; Hf83 2.16 9.06 13.24; O94 0.77 12.48 13.91; Hf97 -0.62 10.88 13.97; O100 -1.71 8.93 14.07; O103 -1.68 12.77 14.30; O107 1.15 9.87 14.84; Si109 0.65 9.02 16.21; H110 -0.41 7.95 16.03; H111 1.02 9.48 17.58; C112 -3.25 10.87 16.66; C113 -2.05 9.96 16.82; N114 -0.81 10.45 16.22; C115 -0.29 11.66 16.92; C116 -0.41 11.69 18.44; H117 -3.07 11.89 17.01; H118 -3.56 10.97 15.61; H119 -4.12 10.48 17.21; H120 -1.89 9.76 17.89; H121 -2.27 8.99 16.38; H122 0.76 11.76 16.64; H123 -0.80 12.55 16.53; H124 0.03 10.80 18.90; H125 -1.45 11.77 18.77; H126 0.12 12.56 18.81; C127 1.30 6.24 18.05; C128 1.66 6.41 16.57; N129 2.04 7.76 16.14; C130 3.19 8.28 16.91; C131 4.47 7.46 16.76; H132 0.50 6.92 18.34; H133 2.15 6.42 18.71; H134 0.96 5.21 18.22; H135 2.47 5.70 16.34; H136 0.80 6.11 15.98; H137 3.37 9.30 16.57; H138 2.93 8.36 17.98; H139 4.31 6.55 16.17; H140 5.28 8.06 16.31; H141 4.88 7.10 17.71", "the saddle": "O73 0.43 10.01 12.37; O76 -2.36 10.95 12.67; Hf83 2.15 9.06 13.21; O94 0.76 12.46 13.92; Hf97 -0.66 10.88 14.06; O100 -1.70 8.89 14.07; O103 -1.69 12.80 14.25; O107 1.15 9.83 14.89; Si109 0.85 8.91 16.22; H110 -0.34 8.02 16.11; H111 0.95 9.69 17.47; C112 -3.61 10.68 16.83; C113 -2.27 9.95 16.77; N114 -1.20 10.68 16.12; C115 -0.80 11.89 16.88; C116 -0.73 11.76 18.40; H117 -3.53 11.64 17.35; H118 -3.99 10.92 15.83; H119 -4.36 10.08 17.35; H120 -1.98 9.67 17.79; H121 -2.40 9.00 16.24; H122 0.19 12.19 16.52; H123 -1.48 12.72 16.65; H124 -0.10 10.93 18.73; H125 -1.72 11.62 18.85; H126 -0.31 12.68 18.81; C127 1.29 6.11 18.11; C128 1.77 6.34 16.68; N129 2.16 7.72 16.34; C130 3.30 8.22 17.13; C131 4.62 7.49 16.85; H132 0.44 6.76 18.35; H133 2.07 6.31 18.85; H134 0.97 5.08 18.24; H135 2.61 5.66 16.48; H136 0.97 6.04 16.00; H137 3.42 9.28 16.89; H138 3.08 8.18 18.20; H139 4.46 6.52 16.38; H140 5.29 8.10 16.24; H141 5.18 7.28 17.76", "the path's end": "O73 0.43 10.01 12.38; O76 -2.37 10.94 12.67; Hf83 2.14 9.07 13.21; O94 0.77 12.45 13.96; Hf97 -0.69 10.87 14.08; O100 -1.68 8.87 14.04; O103 -1.68 12.82 14.22; O107 1.11 9.76 14.93; Si109 0.86 8.73 16.18; H110 -0.33 7.84 15.98; H111 0.73 9.49 17.44; C112 -3.79 10.41 16.96; C113 -2.39 9.83 16.72; N114 -1.48 10.74 16.04; C115 -1.24 11.96 16.82; C116 -0.93 11.77 18.31; H117 -3.77 11.26 17.64; H118 -4.24 10.76 16.03; H119 -4.44 9.64 17.39; H120 -1.97 9.51 17.69; H121 -2.47 8.92 16.13; H122 -0.38 12.48 16.38; H123 -2.08 12.65 16.72; H124 -0.08 11.11 18.47; H125 -1.78 11.37 18.86; H126 -0.69 12.74 18.74; C127 1.26 5.90 18.02; C128 1.84 6.20 16.64; N129 2.18 7.60 16.37; C130 3.26 8.12 17.23; C131 4.63 7.52 16.95; H132 0.36 6.50 18.21; H133 1.97 6.10 18.82; H134 0.98 4.84 18.08; H135 2.72 5.57 16.48; H136 1.10 5.89 15.89; H137 3.32 9.20 17.09; H138 3.01 7.97 18.29; H139 4.58 6.47 16.64; H140 5.17 8.10 16.20; H141 5.28 7.54 17.83"}, "run_times": ["search for the step's paths with the learned potential PET-MAD and D3(BJ) (141 atoms): 12,485 s on 16 vCPUs (AMD EPYC).", "first guesses at the step's saddles with the learned potential PET-MAD and D3(BJ) (141 atoms): 763 s on 16 vCPUs (AMD EPYC).", "searches for saddles and their ends with a learned potential, and not DFT, 3 runs (141 atoms): 19 to 345 s each on one shared H100.", "turning groups about their bonds, with no energies: 4 s on 4 vCPUs (AMD EPYC).", "relaxations with a learned potential, and not DFT, 2 runs (141 atoms): 38 to 85 s each on one shared H100.", "checks of the proposed structures with the learned potential PET-MAD and D3(BJ), 2 runs (141 atoms): 42 to 1,172 s each on 8 vCPUs (AMD EPYC).", "r²SCAN+rVV10 relaxation in our DFT code, with the learned potential PET-MAD choosing the steps, 9 runs (108 to 141 atoms): 40 to 437 s each on 16 vCPUs (AMD EPYC, Intel Xeon).", "r²SCAN+rVV10 single point in our DFT code, with a search for lower electronic states, 12 runs (108 to 141 atoms): 84 to 818 s each on 16 vCPUs (AMD EPYC, AMD EPYC 9755, Intel Xeon).", "r²SCAN+rVV10 relaxation of a molecule in our DFT code, with the learned potential PET-MAD choosing the steps (33 atoms): 34 s on 16 vCPUs (AMD EPYC).", "r²SCAN+rVV10 single point of a molecule in our DFT code, with a search for lower electronic states (33 atoms): 33 s on 16 vCPUs (AMD EPYC).", "r²SCAN+rVV10 search for saddles and their ends in our DFT code, with the learned potential PET-MAD choosing the steps, 2 runs (141 atoms): 2,285 to 2,785 s each on 16 vCPUs (AMD EPYC, Intel Xeon).", "search for the lowest product with the learned potential PET-MAD and D3(BJ) (141 atoms): 674 s on 16 vCPUs (Intel Xeon).", "rev-vdW-DF2 single point in our DFT code, with a search for lower electronic states, 2 runs (108 to 141 atoms): 39 to 129 s each on 16 vCPUs (AMD EPYC, AMD EPYC 9755).", "RPBE single point in our DFT code, with a search for lower electronic states, 2 runs (108 to 141 atoms): 36 to 129 s each on 16 vCPUs (AMD EPYC, Intel Xeon).", "HSE06-D3(BJ) single point in our DFT code, with a search for lower electronic states (141 atoms): 634 s on 16 vCPUs (Intel Xeon).", "ωB97M-V single point in our DFT code, with a search for lower electronic states (141 atoms): 3,112 s on 16 vCPUs (AMD EPYC 9755).", "rev-vdW-DF2 single point of a molecule in our DFT code, with a search for lower electronic states (33 atoms): 24 s on 16 vCPUs (AMD EPYC).", "RPBE single point of a molecule in our DFT code, with a search for lower electronic states (33 atoms): 16 s on 16 vCPUs (AMD EPYC).", "HSE06-D3(BJ) single point of a molecule in our DFT code, with a search for lower electronic states (33 atoms): 10 s on one H200.", "ωB97M-V single point of a molecule in our DFT code, with a search for lower electronic states (33 atoms): 15 s on one H200.", "HSE06-D3(BJ) single point in our DFT code, with a search for lower electronic states (108 atoms): 21 s on one H200.", "ωB97M-V single point in our DFT code, with a search for lower electronic states (108 atoms): 51 s on one H200.", "rev-vdW-DF2 single points on 3 structures in our DFT code, with a search for lower electronic states (141 atoms): 394 s on 16 vCPUs (Intel Xeon).", "RPBE single points on 3 structures in our DFT code, with a search for lower electronic states (141 atoms): 185 s on 16 vCPUs (Intel Xeon).", "HSE06-D3(BJ) single points on 3 structures in our DFT code, with a search for lower electronic states (141 atoms): 1,784 s on 16 vCPUs (AMD EPYC).", "ωB97M-V single points on 3 structures in our DFT code, with a search for lower electronic states (141 atoms): 8,961 s on 16 vCPUs (AMD EPYC 9755).", "r²SCAN+rVV10 force constants by finite differences in our DFT code, 5 runs (33 to 141 atoms): 519 to 2,916 s each on 16 vCPUs (AMD EPYC, Intel Xeon)."]}